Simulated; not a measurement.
{"material": "amorphous SiO₂/largely crystalline HfO₂ with an oxide layer of 75% W and 25% Rb", "family": "dipole layers between amorphous silica and largely crystalline hafnia", "design": {"dopant": "W", "codopant": "Rb", "share": 25}, "added_cations_1e14_per_cm2": {"Rb": 1.81, "W": 5.44}, "method": "Learned potentials made this structure. NEP89 quenched the two films, and PET-MAD relaxed them, and then, with every mass set to 25 u, melted the middle of the stack at 5000 K, held it at 3200 K for 4.5 ps, cooled it to 1400 K in 9 ps and then to 100 K, and relaxed it. r²SCAN at 500 eV (PAW, Γ point, dipole correction) then relaxed it for up to 12 steps, towards 0.12 eV/Å. Atoms tagged 0 stayed where the potentials put them, and those tagged 2 moved as one body. The undoped stacks' and crystalline oxides' values were calculated beforehand in the DFT code, with the same PAW files. A threshold shift is the vacuum step of a blank, which is the same stack with a layer of HfO₂, less this stack's.", "check_against_measurements": "This method missed its check: for six elements, differences between mean shifts were 0.32 V off, where 0.25 was allowed and predicting no change gives 0.44. That supports a large change's direction, and not its size. The other quantities are unchecked. No measured shift was compared for Rb. No measured shift was compared for W.", "limits": "There is no silicon channel, gate metal or fixed charge, and the layer was put at the interface by hand. The potentials have no explicit long-range electrostatics. PET-MAD's energies favour large dipoles more than r²SCAN's do, so it probably exaggerates differences between layers. The slab's free faces can set its gap. The melt's height is fixed by an assumed volume for each oxide, which the added thickness mostly repeats.", "note": "This is one small glass. Its step scatters from glass to glass by 0.6 to 1.2 V, depending on the layer, so only the mean of many is a prediction. A state's shares are as the DFT code divides it among the atoms, and another division would give other shares.", "zero_of_the_shifts": "The blank only adds HfO₂ to HfO₂, which should shift nothing, yet its vacuum step lies 0.26 ± 0.05 V from that of the stack with no layer, for an unknown cause. So the zero of these shifts is unsure by about that much, and those from the blank were mostly more negative than the measured ones.", "threshold_shift_of_all_cells_V": {"mean": -0.943, "standard_error": 0.091, "cells": 125, "mean_from_the_stack_with_no_layer": -0.665}, "r2SCAN": {"vacuum_step_hafnia_less_silica_eV": -0.285, "slab_gap_eV": 2.867, "highest_filled_state_shares": {"O": 0.95, "Si": 0.0, "Hf": 0.05, "Rb": 0.0, "W": 0.0}, "lowest_empty_state_shares": {"O": 0.38, "Si": 0.01, "Hf": 0.01, "Rb": 0.0, "W": 0.59}, "threshold_shift_V": -1.643, "largest_force_left_eV_per_angstrom": 0.097, "dopants": {"Rb": {"effective_coordination_number": 8.02, "oxygen_bond_angstrom": 3.003, "share_of_its_oxygens_on_Si": 0.12, "share_of_its_oxygens_on_Hf": 0.38}, "W": {"effective_coordination_number": 4.21, "oxygen_bond_angstrom": 1.819, "share_of_its_oxygens_on_Si": 0.09, "share_of_its_oxygens_on_Hf": 0.36}}, "Si_O_Si_bridges": 47, "oxygens_on_one_Si": 2, "O_O_bonds": 0}, "structure_from_the_learned_potentials": {"cell_angstrom": [10.5, 10.5, 30.0], "elements": "O O O O Si O O Si Si Si O O Si O O O O Si Si O O O O O Si Si O Si O O O O O Si Si Si O Si Si Si Si O O O O O O Si O O O O O O O O O O Si Si Si O O Si O O Si O O O Si O O O O O Hf O O Hf O O O O Hf O O O O O O O Hf O Hf O Hf O O Hf O O Hf Hf Hf Hf O Hf Hf O O Hf O O Hf O O O O O O Hf Hf O Hf O O O O O Hf Hf Hf O O Hf O Hf O O Hf O O O O O Rb W Rb W O O W O O O O O O O O W O O W O W O O O O", "tags": "101101000001100010010001011001010111111110001101100101011110111010010001211112222122122111112211122211121112211212122121211121121212222212211222111111111111111111111111111", "positions_angstrom": [[2.17, 6.781, 10.247], [8.428, 9.501, 7.242], [1.164, 2.355, 9.507], [1.037, 6.017, 12.49], [6.46, 1.243, 5.766], [6.22, 5.374, 12.4], [7.334, 5.438, 5.483], [0.918, 10.482, 6.28], [5.293, 10.36, 8.011], [8.407, 6.592, 5.941], [3.147, 2.494, 5.849], [9.036, 4.952, 12.262], [6.961, 8.259, 11.009], [2.041, 4.934, 5.819], [6.105, 4.55, 7.733], [6.341, 0.931, 7.358], [5.051, 10.326, 9.593], [0.314, 2.493, 8.093], [7.405, 8.448, 7.938], [1.829, 9.672, 9.899], [0.814, 1.424, 7.003], [8.409, 8.034, 5.111], [5.873, 8.886, 7.549], [4.696, 5.033, 10.114], [0.693, 5.272, 6.687], [5.128, 10.472, 11.197], [5.447, 1.492, 11.634], [3.574, 0.929, 5.894], [9.287, 2.164, 8.486], [5.388, 2.712, 9.371], [3.861, 0.274, 7.37], [3.734, 10.039, 11.84], [2.281, 0.068, 5.382], [0.494, 9.338, 9.034], [2.22, 6.943, 11.863], [0.073, 4.926, 11.751], [7.585, 3.767, 13.984], [0.798, 6.514, 9.428], [8.991, 1.18, 9.732], [7.532, 4.383, 12.481], [2.168, 9.908, 11.459], [7.872, 6.982, 7.433], [10.147, 10.115, 5.332], [5.003, 0.852, 5.096], [6.334, 9.559, 11.751], [10.438, 7.877, 9.432], [0.218, 3.897, 7.352], [6.383, 2.234, 10.545], [1.5, 0.858, 11.807], [9.927, 5.966, 5.916], [1.153, 6.205, 7.915], [5.719, 7.277, 10.726], [7.592, 0.254, 5.106], [2.961, 2.548, 19.208], [3.555, 4.084, 7.86], [7.408, 1.115, 9.955], [3.732, 6.427, 12.239], [7.25, 3.369, 11.26], [0.725, 2.106, 11.09], [6.264, 4.364, 6.101], [5.062, 5.971, 11.389], [9.789, 10.314, 9.458], [10.496, 5.318, 10.164], [4.898, 4.13, 8.773], [9.64, 1.771, 11.093], [6.743, 2.852, 5.651], [3.355, 4.049, 6.234], [0.84, 3.496, 11.912], [0.94, 9.397, 7.484], [4.732, 4.597, 5.546], [8.635, 9.6, 5.633], [7.591, 8.542, 9.555], [4.454, 9.603, 23.089], [0.538, 4.301, 20.896], [9.831, 8.253, 17.375], [3.266, 6.135, 19.267], [9.54, 4.434, 19.494], [7.223, 0.857, 24.848], [1.925, 9.601, 22.882], [0.683, 2.603, 24.471], [7.222, 7.859, 24.86], [4.461, 5.776, 15.648], [7.222, 4.352, 24.855], [4.779, 4.357, 24.897], [4.379, 0.859, 19.625], [4.779, 7.851, 24.9], [4.458, 2.605, 23.084], [0.516, 0.946, 20.954], [0.366, 9.698, 19.175], [8.338, 4.398, 21.228], [3.081, 4.313, 21.147], [4.142, 3.627, 17.228], [5.928, 2.604, 24.477], [9.701, 9.603, 23.092], [1.702, 2.628, 20.773], [3.062, 9.698, 19.384], [6.892, 2.621, 20.783], [4.781, 0.856, 24.9], [7.174, 6.112, 22.899], [5.926, 9.603, 24.48], [9.692, 0.757, 17.401], [5.527, 2.54, 19.284], [9.502, 0.819, 19.593], [0.677, 6.104, 24.473], [4.307, 4.234, 19.3], [1.669, 9.623, 20.802], [8.3, 7.855, 21.228], [3.34, 7.854, 23.368], [5.922, 6.104, 24.48], [8.345, 2.573, 19.413], [8.299, 0.791, 21.263], [8.587, 7.855, 23.382], [3.058, 0.909, 21.264], [7.172, 9.605, 22.895], [7.023, 6.108, 20.805], [4.457, 6.106, 23.08], [10.035, 4.357, 24.902], [7.008, 2.56, 16.443], [1.976, 7.857, 24.846], [5.794, 4.502, 20.757], [9.703, 6.107, 23.087], [1.76, 6.113, 20.688], [6.918, 9.577, 20.767], [5.554, 9.71, 19.252], [3.343, 4.355, 23.365], [0.692, 9.608, 15.284], [1.554, 0.986, 17.012], [1.929, 2.606, 22.882], [5.756, 7.652, 20.581], [1.976, 4.351, 24.84], [4.208, 8.047, 19.302], [3.344, 0.854, 23.366], [8.59, 4.356, 23.38], [10.036, 0.855, 24.9], [9.705, 2.607, 23.088], [0.681, 9.601, 24.472], [5.65, 5.531, 18.229], [8.593, 0.855, 23.377], [1.976, 0.852, 24.836], [6.589, 7.534, 15.141], [9.634, 7.828, 19.427], [1.926, 6.11, 22.887], [10.034, 7.852, 24.904], [7.178, 2.61, 22.893], [8.296, 6.138, 19.24], [4.244, 0.835, 17.482], [6.981, 10.219, 16.804], [3.273, 2.152, 16.709], [3.539, 9.311, 14.902], [0.116, 2.375, 16.999], [0.278, 2.644, 18.912], [3.06, 7.878, 21.185], [8.058, 7.824, 14.058], [7.348, 5.317, 16.224], [1.858, 8.5, 12.266], [5.82, 0.851, 21.116], [1.593, 3.308, 16.544], [9.276, 6.742, 14.574], [7.961, 7.679, 12.151], [8.525, 9.424, 14.462], [8.314, 9.611, 19.315], [5.714, 6.378, 16.614], [3.626, 1.867, 15.054], [0.316, 6.082, 19.18], [8.084, 3.704, 15.814], [9.659, 2.619, 15.39], [0.666, 9.462, 17.005], [9.338, 3.944, 17.337], [2.13, 8.558, 17.284], [5.035, 7.914, 17.333], [0.554, 7.865, 20.915]]}, "structure_after_r2SCAN": {"cell_angstrom": [10.5, 10.5, 30.0], "elements": "O O O O Si O O Si Si Si O O Si O O O O Si Si O O O O O Si Si O Si O O O O O Si Si Si O Si Si Si Si O O O O O O Si O O O O O O O O O O Si Si Si O O Si O O Si O O O Si O O O O O Hf O O Hf O O O O Hf O O O O O O O Hf O Hf O Hf O O Hf O O Hf Hf Hf Hf O Hf Hf O O Hf O O Hf O O O O O O Hf Hf O Hf O O O O O Hf Hf Hf O O Hf O Hf O O Hf O O O O O Rb W Rb W O O W O O O O O O O O W O O W O W O O O O", "tags": "101101000001100010010001011001010111111110001101100101011110111010010001211112222122122111112211122211121112211212122121211121121212222212211222111111111111111111111111111", "positions_angstrom": [[2.177, 6.787, 10.23], [8.428, 9.501, 7.242], [1.156, 2.366, 9.51], [1.042, 6.028, 12.466], [6.46, 1.243, 5.766], [6.231, 5.391, 12.338], [7.334, 5.438, 5.483], [0.918, 10.482, 6.28], [5.293, 10.36, 8.011], [8.407, 6.592, 5.941], [3.147, 2.494, 5.849], [9.03, 4.963, 12.25], [6.946, 8.273, 10.975], [2.041, 4.934, 5.819], [6.105, 4.55, 7.733], [6.341, 0.931, 7.358], [5.056, 10.34, 9.591], [0.314, 2.493, 8.093], [7.405, 8.448, 7.938], [1.838, 9.681, 9.89], [0.814, 1.424, 7.003], [8.409, 8.034, 5.111], [5.873, 8.886, 7.549], [4.686, 5.034, 10.1], [0.693, 5.272, 6.687], [5.136, 10.5, 11.196], [5.492, 1.515, 11.614], [3.574, 0.929, 5.894], [9.287, 2.164, 8.486], [5.352, 2.69, 9.336], [3.861, 0.274, 7.37], [3.734, 10.082, 11.824], [2.281, 0.068, 5.382], [0.499, 9.341, 9.037], [2.225, 6.951, 11.844], [0.069, 4.934, 11.748], [7.493, 3.626, 13.802], [0.798, 6.516, 9.427], [8.993, 1.178, 9.728], [7.52, 4.374, 12.373], [2.172, 9.926, 11.449], [7.872, 6.982, 7.433], [10.147, 10.115, 5.332], [5.003, 0.852, 5.096], [6.32, 9.556, 11.746], [10.439, 7.88, 9.432], [0.218, 3.897, 7.352], [6.392, 2.241, 10.486], [1.484, 0.863, 11.798], [9.927, 5.966, 5.916], [1.153, 6.205, 7.915], [5.703, 7.295, 10.678], [7.592, 0.254, 5.106], [2.89, 2.545, 18.937], [3.555, 4.084, 7.86], [7.409, 1.104, 9.923], [3.74, 6.448, 12.217], [7.261, 3.44, 11.083], [0.712, 2.116, 11.094], [6.264, 4.364, 6.101], [5.061, 5.989, 11.358], [9.8, 10.319, 9.453], [10.503, 5.315, 10.157], [4.898, 4.13, 8.773], [9.628, 1.776, 11.089], [6.743, 2.852, 5.651], [3.355, 4.049, 6.234], [0.828, 3.502, 11.917], [0.94, 9.397, 7.484], [4.732, 4.597, 5.546], [8.635, 9.6, 5.633], [7.595, 8.575, 9.539], [4.383, 9.624, 22.831], [0.471, 4.316, 20.629], [9.697, 8.293, 17.129], [3.209, 6.145, 19.01], [9.472, 4.457, 19.242], [7.152, 0.878, 24.59], [1.854, 9.622, 22.625], [0.612, 2.624, 24.213], [7.152, 7.88, 24.602], [4.399, 5.825, 15.361], [7.152, 4.373, 24.597], [4.709, 4.378, 24.639], [4.308, 0.868, 19.368], [4.708, 7.872, 24.642], [4.387, 2.626, 22.826], [0.444, 0.969, 20.705], [0.292, 9.716, 18.926], [8.272, 4.417, 20.967], [3.015, 4.321, 20.876], [4.052, 3.623, 16.937], [5.857, 2.625, 24.219], [9.63, 9.624, 22.834], [1.643, 2.643, 20.517], [2.986, 9.702, 19.123], [6.822, 2.64, 20.523], [4.71, 0.877, 24.642], [7.103, 6.133, 22.642], [5.856, 9.624, 24.223], [9.643, 0.754, 17.14], [5.456, 2.549, 19.026], [9.435, 0.836, 19.352], [0.607, 6.125, 24.215], [4.235, 4.229, 19.021], [1.6, 9.645, 20.543], [8.242, 7.874, 20.961], [3.269, 7.874, 23.11], [5.851, 6.125, 24.223], [8.279, 2.588, 19.157], [8.23, 0.813, 21.004], [8.516, 7.876, 23.124], [2.988, 0.925, 21.001], [7.102, 9.626, 22.638], [6.96, 6.114, 20.562], [4.386, 6.126, 22.823], [9.964, 4.378, 24.644], [6.94, 2.556, 16.311], [1.905, 7.878, 24.589], [5.728, 4.525, 20.473], [9.632, 6.128, 22.83], [1.696, 6.123, 20.423], [6.85, 9.595, 20.514], [5.48, 9.716, 19.01], [3.272, 4.376, 23.107], [0.607, 9.612, 15.038], [1.497, 0.976, 16.769], [1.859, 2.627, 22.625], [5.701, 7.66, 20.331], [1.905, 4.372, 24.582], [4.141, 8.058, 19.08], [3.274, 0.875, 23.108], [8.52, 4.377, 23.122], [9.965, 0.876, 24.642], [9.634, 2.628, 22.83], [0.61, 9.622, 24.214], [5.583, 5.467, 17.921], [8.522, 0.876, 23.119], [1.905, 0.872, 24.578], [6.566, 7.566, 14.944], [9.559, 7.841, 19.187], [1.856, 6.131, 22.629], [9.963, 7.873, 24.646], [7.107, 2.63, 22.636], [8.225, 6.148, 18.98], [4.185, 0.831, 17.226], [6.867, 10.252, 16.58], [3.214, 2.13, 16.422], [3.478, 9.087, 14.816], [0.069, 2.367, 16.753], [0.224, 2.654, 18.647], [2.997, 7.893, 20.925], [8.078, 7.921, 13.949], [7.297, 5.321, 15.934], [1.873, 8.509, 12.241], [5.751, 0.869, 20.855], [1.531, 3.276, 16.223], [9.353, 6.918, 14.479], [7.996, 7.685, 12.053], [8.44, 9.558, 14.312], [8.238, 9.642, 19.06], [5.656, 6.373, 16.355], [3.574, 1.826, 14.773], [0.252, 6.105, 18.921], [8.013, 3.674, 15.63], [9.583, 2.606, 15.163], [0.555, 9.474, 16.758], [9.288, 3.958, 17.093], [1.993, 8.538, 17.057], [4.984, 7.892, 17.111], [0.493, 7.882, 20.658]]}, "run_times": ["melt and quench of 2 cells with the learned potential PET-MAD, 64 runs (171 atoms): 2,789 to 5,677 s each on 4 vCPUs (AMD EPYC, Intel Xeon).", "r²SCAN relaxation, 128 runs (171 atoms): 146 to 1,477 s each on 16 vCPUs (AMD EPYC, Intel Xeon).", "HSE06 single point, 4 runs (171 atoms): 483 to 1,180 s each on 16 vCPUs (AMD EPYC, Intel Xeon)."]}